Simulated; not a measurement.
{"material": "amorphous Y₀.₈Sr₀.₂O₁.₄ on Si", "family": "amorphous insulators on silicon, germanium and other cubic channels", "design": {"channel": "Si", "host": "Y", "guest": "Sr", "share": 0.2, "nitrogen": 0}, "what": "one cell of amorphous Y₀.₈Sr₀.₂O₁.₄", "formula": "Sr8Y32O56", "method": "Quenched from the melt with the learned potential PET-MAD, which also gave the vibrations, and relaxed with its cell in r²SCAN (our DFT code). The gap with vibrations is from one snapshot, so its difference from the gap at rest is noisy. A gap is at Γ. It passes over one filled level for every 20 anions, and up to as many empty ones that are spread over fewer than ten atoms. The optical permittivity is from r²SCAN in VASP.", "check_against_measurements": {"summary": "This method failed its check, against internal photoemission from one group on 12 channels and photoemission from seven groups on silicon. Between channels, a change in the insulator's conduction edge over the channel's valence edge was 0.68 eV off (root mean square), where 0.5 was allowed and predicting no change gives 0.70. A change of insulator was 0.69 eV off for electrons, against 0.64, and 0.87 for holes, against 0.92. Without silica, both were about twice as far off as predicting no change. Against internal photoemission, the conduction edges of insulators other than silica lay 0.5 eV too low on silicon, on average, and 0.5 eV too high on germanium. Barriers for holes were 0.7 eV too high on average, and Al₂O₃'s and HfO₂'s on silicon 0.9 to 2.3 eV too high. Nine of the alloy channels weren't compared, SiGe among them. The channel's gap, which the barrier for electrons subtracts, is unchecked, as are the density, the permittivity and the bonds.", "properties": {}}, "caveats": ["By our own rule, a cell is partly crystallised if its cations' strongest Bragg peak is over half a perfect crystal's. Glassy ones have 0.15 to 0.4 of it, and some lie between.", "The hybrid's gaps of these glasses can miss those of real films by about 2 eV either way. Silica's is 9.9 eV against a measured 8.9 (Afanas'ev and Stesmans, 2000)."], "quench_ps": 13.8, "partly_crystallised": false, "density_g_cm3": 4.84, "optical_permittivity_zz": 3.657, "gap_ev": {"r2scan": 3.865, "hse06": 4.813, "dielectric_dependent_pbe0": 5.751, "dielectric_dependent_pbe0_with_vibrations": 5.595}, "cations": {"Sr": {"anions_around": 5.625, "median_bond_angstrom": 2.523}, "Y": {"anions_around": 6.094, "median_bond_angstrom": 2.28}}, "largest_force_left_ev_angstrom": 0.046, "structure_from_learned_potential": {"lattice_angstrom": [[11.553, 0.0, 0.0], [0.0, 11.553, 0.0], [0.0, 0.0, 11.553]], "sites_fractional": [["Sr", 0.557, 0.8495, 0.1678], ["O", 0.0829, 0.5661, 0.6705], ["O", 0.0389, 0.3034, 0.8222], ["Y", 0.9624, 0.7611, 0.2951], ["Y", 0.4471, 0.4395, 0.7191], ["Y", 0.4066, 0.6613, 0.4962], ["Y", 0.2746, 0.1348, 0.7052], ["Y", 0.941, 0.7077, 0.6154], ["O", 0.7796, 0.0746, 0.1227], ["O", 0.6546, 0.9405, 0.3374], ["O", 0.925, 0.0533, 0.6623], ["Y", 0.2956, 0.7366, 0.2388], ["O", 0.9754, 0.6001, 0.1868], ["Y", 0.7091, 0.6942, 0.8358], ["O", 0.6821, 0.7865, 0.0078], ["Y", 0.2062, 0.703, 0.767], ["Y", 0.3196, 0.0904, 0.2378], ["O", 0.7132, 0.0774, 0.8227], ["Sr", 0.0145, 0.0017, 0.1643], ["Y", 0.0254, 0.9375, 0.8009], ["O", 0.0201, 0.2352, 0.1349], ["O", 0.9816, 0.6393, 0.4457], ["Y", 0.6545, 0.7403, 0.4336], ["O", 0.7973, 0.4375, 0.1819], ["Y", 0.0843, 0.6865, 0.0534], ["Sr", 0.1667, 0.3982, 0.188], ["O", 0.9485, 0.0613, 0.9355], ["O", 0.2104, 0.0614, 0.0883], ["Y", 0.929, 0.4757, 0.8296], ["Sr", 0.181, 0.8782, 0.4823], ["Sr", 0.4281, 0.2191, 0.0039], ["O", 0.3398, 0.9539, 0.3607], ["Y", 0.6303, 0.1346, 0.2231], ["O", 0.7967, 0.3093, 0.6566], ["Sr", 0.4193, 0.6423, 0.9831], ["Y", 0.8395, 0.2672, 0.1084], ["O", 0.359, 0.7957, 0.8498], ["Y", 0.1454, 0.5309, 0.4962], ["O", 0.9855, 0.9461, 0.3696], ["O", 0.8565, 0.836, 0.8138], ["Y", 0.6926, 0.2477, 0.4933], ["O", 0.5441, 0.3167, 0.6033], ["O", 0.1729, 0.0526, 0.8355], ["O", 0.583, 0.5967, 0.537], ["O", 0.3247, 0.5506, 0.8136], ["Y", 0.7837, 0.6428, 0.1089], ["Y", 0.3675, 0.2858, 0.4704], ["O", 0.0759, 0.5557, 0.9122], ["O", 0.6025, 0.5327, 0.7951], ["O", 0.3112, 0.7669, 0.6218], ["O", 0.8267, 0.5891, 0.7039], ["O", 0.8025, 0.826, 0.5324], ["Y", 0.2932, 0.9336, 0.959], ["O", 0.8079, 0.5643, 0.9415], ["Y", 0.8137, 0.9943, 0.4262], ["Y", 0.4462, 0.8765, 0.7082], ["O", 0.2379, 0.318, 0.9992], ["O", 0.8222, 0.3255, 0.9287], ["O", 0.5313, 0.1908, 0.3854], ["O", 0.2328, 0.6746, 0.4097], ["O", 0.6173, 0.834, 0.7547], ["O", 0.5341, 0.3123, 0.855], ["O", 0.772, 0.6705, 0.3004], ["O", 0.0516, 0.4006, 0.3927], ["O", 0.6742, 0.0671, 0.563], ["Y", 0.1963, 0.4177, 0.8482], ["O", 0.3737, 0.8249, 0.0919], ["Y", 0.7957, 0.9417, 0.9865], ["Sr", 0.5979, 0.4647, 0.2595], ["Y", 0.7001, 0.4788, 0.6217], ["O", 0.337, 0.4701, 0.5278], ["Y", 0.5049, 0.0006, 0.4553], ["O", 0.3093, 0.2737, 0.2914], ["O", 0.2178, 0.178, 0.5276], ["O", 0.132, 0.8182, 0.9163], ["Y", 0.6566, 0.4225, 0.9582], ["O", 0.4294, 0.06, 0.62], ["O", 0.4793, 0.0619, 0.1472], ["Y", 0.7529, 0.9425, 0.6882], ["O", 0.6181, 0.2887, 0.115], ["O", 0.124, 0.81, 0.2077], ["O", 0.5961, 0.5587, 0.0773], ["Y", 0.8692, 0.1922, 0.789], ["O", 0.8993, 0.8223, 0.1096], ["O", 0.5161, 0.8321, 0.5294], ["Sr", 0.0202, 0.2099, 0.4747], ["O", 0.7398, 0.4278, 0.4377], ["O", 0.8112, 0.1728, 0.364], ["Y", 0.8891, 0.4939, 0.3366], ["O", 0.4844, 0.6969, 0.318], ["O", 0.3125, 0.3083, 0.7385], ["Y", 0.1054, 0.1811, 0.9726], ["O", 0.2463, 0.6, 0.1184], ["O", 0.4181, 0.062, 0.8482], ["Y", 0.5584, 0.1601, 0.7444], ["O", 0.0804, 0.8215, 0.6624]]}, "structure_after_r2scan": {"lattice_angstrom": [[11.799, 0.045, -0.257], [0.045, 11.169, 0.112], [-0.257, 0.112, 11.571]], "sites_fractional": [["Sr", 0.5714, 0.8059, 0.1647], ["O", 0.1007, 0.5669, 0.6808], ["O", 0.0287, 0.3077, 0.82], ["Y", 0.9759, 0.7599, 0.3051], ["Y", 0.4469, 0.4481, 0.7112], ["Y", 0.4019, 0.6625, 0.4979], ["Y", 0.2879, 0.1266, 0.7081], ["Y", 0.9464, 0.7072, 0.6287], ["O", 0.77, 0.0704, 0.1178], ["O", 0.6341, 0.9431, 0.3138], ["O", 0.9325, 0.063, 0.6695], ["Y", 0.2966, 0.7512, 0.2472], ["O", 0.9821, 0.5944, 0.2019], ["Y", 0.7157, 0.6962, 0.8345], ["O", 0.697, 0.7895, 0.0027], ["Y", 0.2217, 0.7183, 0.7631], ["Y", 0.3195, 0.1013, 0.233], ["O", 0.7236, 0.069, 0.8205], ["Sr", 0.0203, 0.0032, 0.1613], ["Y", 0.0349, 0.941, 0.8043], ["O", 0.0162, 0.2382, 0.1321], ["O", 0.9799, 0.6365, 0.4579], ["Y", 0.6548, 0.7128, 0.449], ["O", 0.7924, 0.4407, 0.1907], ["Y", 0.0843, 0.6966, 0.058], ["Sr", 0.1562, 0.4106, 0.1807], ["O", 0.9544, 0.0585, 0.9366], ["O", 0.2072, 0.0608, 0.0889], ["Y", 0.9272, 0.4745, 0.8579], ["Sr", 0.1871, 0.898, 0.4856], ["Sr", 0.4202, 0.234, 0.98], ["O", 0.3404, 0.9473, 0.3503], ["Y", 0.6121, 0.1272, 0.2036], ["O", 0.7517, 0.2782, 0.6628], ["Sr", 0.4017, 0.6329, 0.9935], ["Y", 0.8365, 0.2624, 0.1272], ["O", 0.373, 0.8023, 0.8532], ["Y", 0.1426, 0.5284, 0.5014], ["O", 0.9786, 0.9586, 0.3677], ["O", 0.8733, 0.8247, 0.7964], ["Y", 0.6751, 0.2473, 0.4767], ["O", 0.5306, 0.3129, 0.5908], ["O", 0.1816, 0.0616, 0.8405], ["O", 0.5635, 0.5812, 0.564], ["O", 0.3268, 0.5522, 0.8115], ["Y", 0.7981, 0.6459, 0.1164], ["Y", 0.3612, 0.2789, 0.4747], ["O", 0.0758, 0.5478, 0.9337], ["O", 0.607, 0.5365, 0.799], ["O", 0.3205, 0.7851, 0.6206], ["O", 0.8339, 0.5759, 0.7102], ["O", 0.8043, 0.8211, 0.5265], ["Y", 0.3126, 0.9426, 0.9663], ["O", 0.8043, 0.5637, 0.9528], ["Y", 0.796, 0.9874, 0.3939], ["Y", 0.4618, 0.8819, 0.7127], ["O", 0.2331, 0.3284, 0.9907], ["O", 0.8185, 0.3217, 0.9397], ["O", 0.5172, 0.1879, 0.3673], ["O", 0.2261, 0.6808, 0.4142], ["O", 0.6341, 0.8441, 0.7468], ["O", 0.5405, 0.3165, 0.8438], ["O", 0.7728, 0.6861, 0.3023], ["O", 0.0374, 0.3894, 0.4168], ["O", 0.6834, 0.0576, 0.5332], ["Y", 0.1885, 0.4258, 0.8268], ["O", 0.3827, 0.8192, 0.0984], ["Y", 0.7973, 0.9483, 0.9782], ["Sr", 0.5913, 0.4645, 0.2537], ["Y", 0.6973, 0.4664, 0.6383], ["O", 0.3288, 0.469, 0.532], ["Y", 0.5048, 0.9922, 0.4458], ["O", 0.2925, 0.2816, 0.2988], ["O", 0.2178, 0.1474, 0.528], ["O", 0.149, 0.8177, 0.918], ["Y", 0.6561, 0.4276, 0.964], ["O", 0.4441, 0.0656, 0.6112], ["O", 0.4561, 0.0724, 0.1202], ["Y", 0.7688, 0.9459, 0.6733], ["O", 0.6048, 0.2969, 0.1075], ["O", 0.126, 0.8192, 0.2154], ["O", 0.5923, 0.5732, 0.0795], ["Y", 0.8674, 0.1934, 0.7961], ["O", 0.9142, 0.8167, 0.1042], ["O", 0.526, 0.8226, 0.5277], ["Sr", 0.0207, 0.1832, 0.4876], ["O", 0.7317, 0.4436, 0.449], ["O", 0.7825, 0.1811, 0.3375], ["Y", 0.8853, 0.4913, 0.3513], ["O", 0.489, 0.6761, 0.3278], ["O", 0.3112, 0.309, 0.7354], ["Y", 0.1058, 0.188, 0.9727], ["O", 0.2429, 0.6084, 0.1303], ["O", 0.4277, 0.0601, 0.839], ["Y", 0.574, 0.1683, 0.7356], ["O", 0.0872, 0.8297, 0.6605]]}, "run_times": ["r²SCAN and HSE06 on the channel's crystal in our DFT code (8 atoms): 26 s on 16 vCPUs (Intel Xeon).", "melt, quench and vibrations of the glass with PET-MAD, 6 runs (96 atoms): 1,679 to 1,989 s each on 4 vCPUs (AMD EPYC).", "r²SCAN relaxation of the glass in our DFT code, 6 runs (96 atoms): 78 to 909 s each on 16 vCPUs (AMD EPYC, Intel Xeon).", "levels of the glass in our DFT code, once with HSE06 and twice with dielectric-dependent PBE0, 6 runs (96 atoms): 176 to 402 s each on 16 vCPUs (AMD EPYC).", "melt and quench of the insulator on the channel with PET-MAD, 10 runs (212 atoms): 587 to 1,055 s each on 16 vCPUs (AMD EPYC, Intel Xeon).", "r²SCAN relaxation of the stack in our DFT code, 10 runs (212 atoms): 117 to 245 s each on 16 vCPUs (AMD EPYC, Intel Xeon)."]}